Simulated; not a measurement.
{"formula": "Cs2TlCl5", "space_group": "Pnma", "property": "dielectric response", "method": {"name": "r²SCAN perturbation theory for the field, and r²SCAN+rVV10 finite displacements for the vibrations, at 0 K", "program": "dft", "known_error": "In our tests against measurements, in r²SCAN, electronic permittivities of main-group and closed-shell compounds were typically 4% too high (65 crystals), and static ones under 20 were 4% off (85, mostly measured at room temperature)."}, "notes": ["The indices and the reflectance, at normal incidence, hold well below the gap and above the vibrations, and the polarisability is by Clausius and Mossotti's relation. A single permittivity is a mean over directions, and the single index and the reflectance follow from the mean electronic permittivity. The principal indices are listed lowest first, and the birefringence is their spread.", "Tensors have x along a and y in the plane of a and b, and a Born tensor is that of the atom at its site's listed position, with a row for each direction of the field. An element's sites are numbered in the structure's order.", "The listed frequencies are harmonic, at Γ and transverse, with each degenerate set given once, and a negative one is imaginary. Stability away from Γ wasn't calculated.", "The values leave out spin–orbit coupling.", "The remaining notes are on the crystal's structure and ground state.", "The gap of a halide in r²SCAN+rVV10 is typically 25 to 35% too narrow, by our tests."], "caution": "Some of these results are doubtful; see the notes after them.", "values": {"static_permittivity": 8.67, "electronic_permittivity": 3.18, "ionic_permittivity": 5.49, "refractive_index": 1.78, "principal_refractive_indices": [1.771, 1.777, 1.803], "birefringence": 0.031, "reflectance_below_the_gap": 0.079, "electronic_polarisability_Å3_per_formula_unit": 25.7, "static_permittivity_tensor": [[7.63, 0, 0], [0, 12.0, 0], [0, 0, 6.43]], "electronic_permittivity_tensor": [[3.16, 0, 0], [0, 3.25, 0], [0, 0, 3.14]], "born_charges_e": [{"site": "Cs1", "mean": 1.36, "tensor": [[1.16, 0, -0.07], [0, 1.39, 0], [0, 0, 1.52]]}, {"site": "Cs2", "mean": 1.32, "tensor": [[1.42, 0, -0.12], [0, 1.28, 0], [-0.14, 0, 1.26]]}, {"site": "Tl", "mean": 3.35, "tensor": [[3.36, 0, -0.15], [0, 3.67, 0], [-0.25, 0, 3.04]]}, {"site": "Cl1", "mean": -1.41, "tensor": [[-1.42, 0.67, -0.4], [0.85, -1.79, 0.45], [-0.49, 0.4, -1.02]]}, {"site": "Cl2", "mean": -1.17, "tensor": [[-1.08, 0, -0.49], [0, -0.95, 0], [-0.2, 0, -1.47]]}, {"site": "Cl3", "mean": -1.07, "tensor": [[-0.97, 0, -0.16], [0, -0.89, 0], [-0.24, 0, -1.33]]}, {"site": "Cl4", "mean": -1.19, "tensor": [[-1.23, 0.34, 0.26], [0.28, -1.35, -0.25], [0.22, -0.2, -0.99]]}], "infrared_active_frequencies_cm-1": [25, 40, 45, 47, 48, 48, 52, 52, 54, 56, 59, 59, 68, 72, 73, 76, 76, 93, 99, 101, 103, 105, 107, 115, 127, 133, 134, 135, 139, 144, 165, 176, 182, 236, 243, 246, 260, 264, 272, 276], "permittivity_that_each_adds": [0.02, 0.05, 0.02, 0.11, 0.15, 0.0, 0.28, 0.03, 0.0, 0.25, 0.01, 0.23, 0.14, 0.02, 0.01, 1.91, 0.0, 0.08, 0.05, 0.0, 0.33, 0.84, 0.04, 0.35, 0.01, 0.0, 0.0, 0.03, 0.03, 0.0, 0.0, 0.04, 0.0, 0.17, 0.08, 0.11, 0.04, 0.01, 0.02, 0.0], "other_optical_frequencies_cm-1": [-13, 24, 27, 41, 42, 43, 45, 47, 48, 48, 49, 49, 53, 55, 57, 63, 64, 67, 68, 70, 72, 74, 75, 76, 80, 83, 91, 93, 94, 95, 98, 103, 111, 114, 114, 117, 119, 121, 126, 127, 130, 132, 134, 166, 206, 212, 230, 230, 236, 261, 266, 268, 269], "highest_polar_longitudinal_frequency_cm-1": 279}, "structure": {"cell": {"a": 9.239, "b": 7.426, "c": 14.923}, "sites": [["Cs", "4c", 0.0319, 0.25, 0.2026], ["Cs", "4c", 0.3245, 0.25, 0.9211], ["Tl", "4c", 0.3107, 0.25, 0.5706], ["Cl", "4a", 0, 0, 0], ["Cl", "4c", 0.1978, 0.25, 0.4144], ["Cl", "4c", 0.4777, 0.25, 0.7033], ["Cl", "8d", 0.1537, 0.5096, 0.6246]], "relaxed_in": "r²SCAN+rVV10", "starting_structure": "a measured one from the Crystallography Open Database"}, "ground_state": {"method": "r²SCAN+rVV10", "program": "dft", "energy_above_hull_meV_per_atom": 0, "magnetic_order": "none"}, "notes_on_the_results": {"notes": ["Of the 5.49 that the ions add to the mean permittivity, 1.91 comes from the vibration at 76 cm⁻¹ (kinetic energy 80% Cl and 19% Cs) and 0.84 from that at 105 cm⁻¹ (76% Cl and 17% Tl).", "The lowest optical vibration's kinetic energy is 47% Cs, 36% Cl and 17% Tl, and the highest one's 89% Cl and 11% Tl.", "The lowest frequency is too near zero to tell whether the crystal would distort, since for such a vibration a real one under 20 cm⁻¹ can't be told from an imaginary one.", "By site, the lowest vibration's kinetic energy is 33% Cs2, 19% Cl4, 17% Tl and 14% Cs1.", "The structure's symmetry forbids piezoelectricity."]}, "run_times": {"this_property": ["r²SCAN+rVV10 finite-difference Γ-point phonons with their ground state (32 atoms, 18 k-points): 6.1 min on 16 vCPUs (Intel Xeon).", "r²SCAN DFPT permittivity and Born charges with their ground state (32 atoms, 18 k-points, further k-points of its own for the field's response): 37 s on 16 vCPUs (AMD EPYC).", "Together these used 1.8 vCPU-hours."]}}